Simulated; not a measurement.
{"material": "amorphous Si₇₆Al₁₃B₁₁ oxynitride with 44% N", "family": "silicate glasses and oxynitrides", "design": {"base": "Si", "second": "Al", "second_percent": 13, "third": "B", "third_percent": 11, "fourth": null, "fourth_percent": 0, "nitrogen": 44}, "nominal_atomic_percent": {"Al": 5.12, "B": 4.33, "N": 26.68, "O": 33.96, "Si": 29.91}, "method": "One cell of this glass, which learned potentials quenched from the melt and DFT then relaxed. One cell's values scatter about the glass's. Springs kept the hot anions from pairing. So fast a quench leaves more disorder than a real glass has, and the composition may really crystallise or unmix. VASP then calculated the cells in r²SCAN+rVV10 at one k-point, without spin. A cell counts as relaxed if no force is over 0.15 eV/Å. A learned potential proposes how the ions follow a strain or a field, and directions in which it slides are pinned. That can leave one cell's modulus a fifth too high. The moduli are Voigt's averages, an upper bound. Neighbours are counted within 1.32 times the cation's usual distance to its three nearest anions, and their means are over the cations. The mean bond length averages each kind of bond's median. The formation energy is from the elements' crystals and molecules, whose runs had their own cutoff and k-meshes, with no correction. The electrons' responses are plain r²SCAN's. The spectrum is of independent electrons on a finer mesh, with the empty bands raised by HSE06's shift. Tauc's line is fitted where α is 30,000 to 200,000 per cm, and no gap is given where it ends well below the cells' lowest transitions. The index is at 633 nm, from ε∞ in a finite field, with that spectrum's dispersion.", "check_against_measurements": {"summary": "Against measurements on dense films and bulk glasses of oxides and oxynitrides, this method's mean error, and its root-mean-square error in a change, were: density 1% low and 5% (45 cases); Young's modulus 18% low and 21% (29 cases); index 1% high and 3% (34 cases); dielectric constant κ 3% low and 37% (76 cases); Tauc gap 13% low and 23% (31 cases, and 1 with no value). Over amorphous materials of all sorts, they were 1% high and 2% for 50 bond lengths, and 1% high and 13% for 53 coordination numbers. No formation energy or thermal conductivity was compared.", "properties": {"density": {"bar": "met", "least_change_taken_as_resolved": "12%"}, "Young's modulus": {"bar": "missed, with an error in a change of 21% (23% among films), against a bar of 11% and 64% for predicting no change", "least_change_taken_as_resolved": "26%"}, "refractive index": {"bar": "missed, with an error in a change of 4.1% among films, against a bar of 3.5% and 19% for predicting no change", "least_change_taken_as_resolved": "7%"}, "dielectric constant κ": {"bar": "missed, with an error in a change of 37% (45% among films), against a bar of 15% and 90% for predicting no change", "least_change_taken_as_resolved": "57%"}, "Tauc gap": {"bar": "missed, with an error in a change of 23%, against a bar of 9% and 39% for predicting no change", "least_change_taken_as_resolved": "26%"}, "mean bond length": {"bar": "missed, with an error in a change of 2.7% among films, against a bar of 2% and 22% for predicting no change", "least_change_taken_as_resolved": "4%"}, "mean coordination number": {"bar": "missed, with an error in a change of 13% (15% among films), against a bar of 10% and 69% for predicting no change", "least_change_taken_as_resolved": "17%"}}}, "caution": "Some of these results are doubtful; see the notes after them.", "atoms_in_the_cell": {"Al": 5, "B": 5, "N": 28, "O": 35, "Si": 31}, "density_g_per_cm3": 2.609, "youngs_modulus_gpa": 129.696, "mean_coordination": 3.927, "mean_bond_length_angstrom": 1.685, "formation_energy_ev_per_atom": -1.985, "static_dielectric_constant": 6.023, "refractive_index": 1.728, "tauc_gap_ev": 5.077, "bulk_modulus_gpa": 81.239, "shear_modulus_gpa": 52.555, "electronic_dielectric_constant": 2.926, "hse06_gap_between_levels_at_gamma_ev": 4.521, "failures": [], "structure_from_the_learned_potential": {"cubic_cell_side_angstrom": 10.889, "positions_angstrom": {"Al": [[10.462, 7.953, 9.498], [4.103, 0.58, 0.071], [4.492, 2.521, 3.326], [7.752, 9.258, 8.362], [9.005, 6.681, 6.835]], "B": [[5.398, 6.295, 3.526], [3.035, 4.025, 7.674], [4.75, 3.637, 10.685], [2.474, 1.524, 1.527], [0.883, 0.955, 0.16]], "N": [[1.746, 6.982, 6.937], [4.298, 7.978, 6.243], [5.626, 1.264, 7.638], [9.712, 3.284, 7.219], [2.301, 1.069, 0.216], [7.546, 4.411, 8.074], [3.732, 7.307, 8.89], [3.95, 9.335, 10.796], [10.734, 1.998, 0.036], [0.056, 2.932, 4.53], [7.156, 2.616, 6.155], [4.735, 2.319, 10.267], [4.472, 2.717, 5.162], [8.081, 10.651, 7.096], [5.631, 4.628, 10.029], [2.055, 3.485, 6.605], [1.508, 9.545, 6.021], [9.436, 4.137, 10.073], [6.015, 8.768, 8.686], [0.81, 7.3, 1.867], [2.027, 0.835, 4.382], [3.711, 1.114, 2.291], [5.81, 0.147, 10.283], [2.956, 6.62, 0.66], [1.389, 7.33, 9.816], [10.076, 6.679, 0.147], [7.749, 1.846, 8.964], [4.537, 3.843, 7.559]], "O": [[5.825, 6.256, 7.648], [4.251, 5.703, 3.004], [8.554, 5.37, 5.809], [2.39, 9.548, 2.553], [2.496, 4.903, 8.588], [4.2, 10.026, 4.284], [6.333, 9.569, 5.366], [1.423, 2.153, 2.185], [6.514, 5.529, 3.707], [10.228, 3.921, 1.922], [9.186, 8.772, 1.507], [3.495, 5.46, 5.483], [7.612, 6.346, 10.204], [4.078, 4.12, 0.944], [8.368, 3.652, 3.661], [0.541, 1.278, 6.637], [9.416, 6.986, 3.232], [1.037, 4.724, 0.234], [6.753, 8.888, 0.43], [0.224, 8.925, 3.72], [9.595, 1.5, 2.55], [0.187, 10.737, 0.707], [2.648, 3.534, 3.809], [5.983, 3.051, 2.733], [5.394, 7.623, 3.842], [8.022, 8.156, 6.902], [8.878, 9.036, 9.774], [10.313, 7.529, 5.787], [8.441, 0.162, 0.624], [9.61, 6.521, 8.528], [8.755, 9.276, 4.61], [5.536, 6.468, 1.011], [7.419, 4.71, 1.364], [2.374, 7.462, 4.249], [10.76, 8.808, 8.026]], "Si": [[5.575, 9.402, 10.23], [1.565, 8.253, 3.069], [9.845, 8.143, 4.293], [5.379, 2.593, 6.574], [7.351, 1.276, 7.329], [0.702, 8.338, 6.757], [2.284, 6.528, 8.495], [7.049, 4.219, 2.885], [1.327, 0.199, 5.762], [5.961, 1.518, 9.361], [3.186, 7.904, 10.406], [8.245, 9.455, 0.397], [10.664, 3.682, 0.347], [0.298, 2.901, 6.355], [6.574, 5.522, 0.225], [5.022, 7.668, 7.849], [7.82, 9.508, 5.895], [9.106, 5.794, 9.949], [5.021, 8.778, 4.917], [8.205, 3.962, 6.521], [9.996, 7.382, 1.715], [8.682, 3.264, 8.787], [3.214, 3.863, 5.353], [4.128, 5.706, 1.385], [9.818, 0.886, 1.045], [9.764, 3.009, 3.192], [3.114, 10.753, 3.366], [2.972, 6.986, 5.698], [1.227, 6.363, 0.447], [1.487, 2.357, 3.775], [5.855, 4.794, 8.351]]}}, "structure_relaxed_by_dft": {"cubic_cell_side_angstrom": 10.86, "positions_angstrom": {"Al": [[10.432, 7.949, 9.477], [4.085, 0.56, 0.091], [4.459, 2.537, 3.294], [7.74, 9.24, 8.34], [8.983, 6.665, 6.814]], "B": [[5.391, 6.288, 3.53], [3.029, 4.0, 7.664], [4.727, 3.627, 10.655], [2.462, 1.529, 1.49], [0.868, 0.939, 0.149]], "N": [[1.735, 6.954, 6.916], [4.287, 7.973, 6.224], [5.609, 1.243, 7.623], [9.692, 3.27, 7.204], [2.282, 1.055, 0.188], [7.539, 4.4, 8.051], [3.728, 7.279, 8.862], [3.917, 9.32, 10.749], [10.69, 1.983, 0.044], [0.064, 2.938, 4.516], [7.141, 2.607, 6.143], [4.711, 2.308, 10.246], [4.471, 2.704, 5.138], [8.087, 10.627, 7.08], [5.617, 4.614, 10.003], [2.049, 3.482, 6.583], [1.527, 9.514, 5.999], [9.41, 4.124, 10.05], [6.003, 8.749, 8.666], [0.799, 7.271, 1.865], [2.013, 0.831, 4.345], [3.702, 1.113, 2.249], [5.801, 0.141, 10.28], [2.937, 6.607, 0.665], [1.384, 7.314, 9.787], [10.058, 6.653, 0.145], [7.717, 1.835, 8.952], [4.528, 3.822, 7.531]], "O": [[5.812, 6.239, 7.607], [4.25, 5.684, 3.01], [8.546, 5.357, 5.782], [2.387, 9.518, 2.525], [2.491, 4.879, 8.58], [4.194, 10.017, 4.258], [6.319, 9.571, 5.358], [1.426, 2.18, 2.153], [6.505, 5.517, 3.725], [10.18, 3.917, 1.921], [9.137, 8.729, 1.519], [3.508, 5.456, 5.475], [7.592, 6.34, 10.178], [4.061, 4.111, 0.953], [8.339, 3.628, 3.667], [0.547, 1.268, 6.616], [9.389, 6.945, 3.24], [1.04, 4.698, 0.24], [6.71, 8.843, 0.449], [0.22, 8.913, 3.702], [9.587, 1.484, 2.561], [0.171, 10.68, 0.698], [2.666, 3.528, 3.789], [5.967, 3.043, 2.723], [5.39, 7.622, 3.822], [7.999, 8.135, 6.879], [8.845, 9.016, 9.762], [10.292, 7.518, 5.777], [8.392, 0.157, 0.65], [9.593, 6.509, 8.498], [8.733, 9.256, 4.586], [5.512, 6.463, 1.007], [7.406, 4.715, 1.371], [2.369, 7.439, 4.228], [10.726, 8.807, 8.008]], "Si": [[5.548, 9.371, 10.211], [1.558, 8.229, 3.052], [9.823, 8.121, 4.28], [5.37, 2.566, 6.55], [7.337, 1.269, 7.314], [0.704, 8.324, 6.746], [2.276, 6.501, 8.471], [7.032, 4.213, 2.888], [1.331, 0.194, 5.737], [5.936, 1.503, 9.349], [3.166, 7.878, 10.373], [8.198, 9.422, 0.415], [10.631, 3.668, 0.355], [0.308, 2.896, 6.34], [6.553, 5.518, 0.229], [5.012, 7.655, 7.821], [7.809, 9.494, 5.876], [9.08, 5.778, 9.913], [5.012, 8.773, 4.902], [8.196, 3.949, 6.494], [9.958, 7.345, 1.718], [8.663, 3.244, 8.772], [3.229, 3.86, 5.349], [4.104, 5.7, 1.394], [9.78, 0.869, 1.052], [9.738, 3.002, 3.196], [3.108, 10.728, 3.328], [2.964, 6.977, 5.68], [1.208, 6.341, 0.443], [1.487, 2.364, 3.747], [5.847, 4.78, 8.322]]}}, "notes_on_the_results": {"known_limit": "Over the 6 cells of amorphous Si₇₆Al₁₃B₁₁ oxynitride with 44% N, 3 of the 26 B atoms have only two neighbours. The learned potential's fast quench often leaves such atoms, so boron's coordination here, and the properties that depend on it, needn't be a real glass's."}, "run_times": ["melt and quench on the learned potential PET-MAD-S 1.6 (with VASP's single points, to correct its pressure), 6 runs (99 to 104 atoms): 5,018 to 7,805 s each on 4 vCPUs (AMD EPYC).", "r²SCAN+rVV10 relaxation in VASP, 6 runs (99 to 104 atoms): 174 to 353 s each on 16 vCPUs (AMD EPYC, Intel Xeon).", "r²SCAN response to a field in VASP, 4 runs (99 to 104 atoms): 686 to 1,153 s each on 16 vCPUs (AMD EPYC, Intel Xeon).", "r²SCAN+rVV10 force constants in VASP, 4 runs (99 to 104 atoms): 486 to 835 s each on 16 vCPUs (AMD EPYC).", "r²SCAN+rVV10 elastic constants in VASP, 6 runs (99 to 104 atoms): 462 to 997 s each on 16 vCPUs (AMD EPYC, Intel Xeon).", "HSE06 levels in VASP, 4 runs (99 to 104 atoms): 95 to 146 s each on 16 vCPUs (AMD EPYC).", "r²SCAN optical spectrum in VASP, 4 runs (99 to 104 atoms): 381 to 665 s each on 16 vCPUs (AMD EPYC, Intel Xeon)."]}